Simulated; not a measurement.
{"formula": "Cs3Rb2TlBr6", "space_group": "C2/m", "property": "spin–orbit splittings at the band edges", "method": {"name": "r²SCAN with spin–orbit coupling", "program": "dft", "known_error": "In our tests on 11 semiconductors with no atom heavier than tellurium, r²SCAN's split-off energies were typically 5% under the measured ones (in Carrier and Wei, arXiv:cond-mat/0403409), while its gaps are usually too narrow, and its spin splittings have had only one test against measurement (Sakano et al., arXiv:1205.3005)."}, "notes": ["The bands, and so the gap, were made self-consistent with spin–orbit coupling, with no atom moved.", "The crystal has an inversion, which with time reversal keeps every level twofold, so no band's spins are split.", "The ground state's gap with the coupling is from another run, whose band edges were sought in another way.", "Coordinates of k are in the reciprocal axes of the conventional cell.", "The remaining notes are on the crystal's structure and ground state.", "Without spin–orbit coupling, the gap in r²SCAN+rVV10 of a halide of Tl or Pb is typically about 10% too narrow.", "With spin–orbit coupling a gap in r²SCAN+rVV10 is usually too narrow, so it needn't be nearer the real one than the gap without."], "values": {"r²SCAN_gap_without_the_coupling_eV": 4.2, "r²SCAN_gap_with_the_coupling_eV": 3.9, "valence_top_at": "zone-boundary point k = (0.5, 0.5, −0.5)", "conduction_bottom_at": "zone-boundary point k = (1, 0, −0.5)", "valence_spin_splitting_meV": 0, "valence_spin_splitting_coefficient_α_eV_Å": 0, "conduction_spin_splitting_meV": 0, "conduction_spin_splitting_coefficient_α_eV_Å": 0}, "structure": {"cell": {"a": 21.561, "b": 4.93, "c": 9.902, "beta": 103.66}, "sites": [["Cs", "2a", 0, 0, 0], ["Cs", "4i", 0.3333, 0, 0.6643], ["Rb", "4i", 0.3343, 0, 0.1673], ["Tl", "2c", 0, 0, 0.5], ["Br", "4i", 0.1606, 0, 0.5919], ["Br", "4i", 0.1704, 0, 0.0757], ["Br", "4i", 0.497, 0, 0.2648]], "relaxed_in": "r²SCAN+rVV10", "starting_structure": "a calculated one from the Alexandria database"}, "ground_state": {"method": "r²SCAN+rVV10", "program": "dft", "energy_above_hull_meV_per_atom": 33, "magnetic_order": "none"}, "notes_on_the_results": {"notes": ["Without the coupling, the conduction edge at the zone-boundary point k = (0, 0, 0.5) has three levels within 1.19 eV. With it, the second pair of levels there lies 1.02 eV higher than the first, and the third 1.42 eV higher. The closest fit to one threefold level has a split-off energy of 674 meV. That doesn't count as a value, since levels so far apart may be unrelated, and fit by chance.", "Without the coupling, the valence edge isn't a threefold level that lies clear of the other bands, so it gets no split-off energy."]}, "run_times": {"this_property": ["r²SCAN single point (12 atoms, 24 k-points): 11 s on 4 vCPUs (Intel Xeon).", "r²SCAN single point (12 atoms, 96 k-points): 14 s on 16 vCPUs (Intel Xeon).", "r²SCAN single point with band energies, 2 runs (12 atoms, 24 k-points): 7 s (bands at 44 k-points) and 18 s (bands at 60 k-points) on 16 vCPUs.", "r²SCAN+SOC single point with band energies (12 atoms, 24 k-points, with a search for the band edges over many further k-points): 17 s on 16 vCPUs (Intel Xeon).", "Together these used 16 vCPU-minutes."]}}